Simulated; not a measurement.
{"formula": "YNi3Ga2", "space_group": "P6/mmm", "property": "shifts of the vibrations at Γ with pressure", "method": {"name": "harmonic modes at Γ, from force constants by perturbation theory in r²SCAN, in cells with 2% less and more volume, with the shape and atoms relaxed", "program": "The DFT code, with our own scripts for the modes and their slopes", "known_error": "In our only test on a metal, Sb, the slope was nearly twice the measured one, while in 14 insulators without moments, half of 62 measured slopes, all under 10 cm⁻¹ per GPa, were met within 0.4."}, "notes": ["A Grüneisen parameter is −d ln ν/d ln V, and a slope is that times the frequency over the bulk modulus, both at zero pressure and 0 K.", "Under 50 cm⁻¹ neither a Grüneisen parameter nor a slope counts as a value, since a small error in the forces can change them much.", "In our tests, two codes' Grüneisen parameters differed by up to 0.15 for lines above 170 cm⁻¹, and mostly by up to 0.4 for those from 90 to 150, and none under 90 was compared. For a line near 90 cm⁻¹ that pressure softens fast, they were −5.9 and −4.4.", "In our tests on 20 non-magnetic metals in r²SCAN, 1.5 times the k-points along each axis changed the highest line's Grüneisen parameter by 3% or less in 18, and by 10 and 14% in the other two.", "The k-points can move a metal's low modes far: in our tests a denser mesh raised one by half in one metal, and made a large imaginary one real in another.", "The remaining notes are on the crystal's structure and ground state.", "A real form can lie above another if it is made at high pressure or temperature. DFT can also misrank two forms, as r²SCAN puts rutile above anatase, and hcp Co above bcc."], "caution": "Some of these results are doubtful; see the notes after them.", "structure": {"cell": {"a": 8.864, "c": 3.88}, "sites": [["Y", "1a", 0, 0, 0], ["Y", "2d", "1/3", "2/3", 0.5], ["Ni", "3f", 0.5, 0, 0], ["Ni", "6l", 0.1796, 0.3592, 0], ["Ga", "6k", 0.3159, 0, 0.5]], "relaxed_in": "r²SCAN", "starting_structure": "a measured one from the Crystallography Open Database"}, "values": {"highest_mode_slope_cm-1_per_GPa": 5.0, "highest_mode_gruneisen_parameter": 2.38, "least_gruneisen_parameter_of_modes_from_50_cm-1": 0.8, "modes": [{"frequency_cm-1": 37, "symmetry": "A2u", "allowed_in": "infrared", "gruneisen_parameter": null, "slope_cm-1_per_GPa": null, "kinetic_energy_and_motion": "Y 99%"}, {"frequency_cm-1": 63, "symmetry": "B1g", "allowed_in": "neither Raman nor infrared", "gruneisen_parameter": 3.3, "slope_cm-1_per_GPa": 1.5, "kinetic_energy_and_motion": "Y 100%"}, {"frequency_cm-1": 66, "symmetry": "A2u", "allowed_in": "infrared", "gruneisen_parameter": 3.7, "slope_cm-1_per_GPa": 1.8, "kinetic_energy_and_motion": "Y 78%"}, {"frequency_cm-1": 83, "symmetry": "E2g", "allowed_in": "Raman", "gruneisen_parameter": 1.5, "slope_cm-1_per_GPa": 0.9, "kinetic_energy_and_motion": "Ga 64%, Y 33%"}, {"frequency_cm-1": 99, "symmetry": "B1u", "allowed_in": "neither Raman nor infrared", "gruneisen_parameter": 1.1, "slope_cm-1_per_GPa": 0.8, "kinetic_energy_and_motion": "Ga 84%, Ni 16%"}, {"frequency_cm-1": 99, "symmetry": "E1u", "allowed_in": "infrared", "gruneisen_parameter": 1.4, "slope_cm-1_per_GPa": 1.0, "kinetic_energy_and_motion": "Ni 64%, Y 30%"}, {"frequency_cm-1": 113, "symmetry": "E1g", "allowed_in": "Raman", "gruneisen_parameter": 1.7, "slope_cm-1_per_GPa": 1.4, "kinetic_energy_and_motion": "Ni 52%, Ga 48%"}, {"frequency_cm-1": 121, "symmetry": "E2u", "allowed_in": "neither Raman nor infrared", "gruneisen_parameter": 1.9, "slope_cm-1_per_GPa": 1.6, "kinetic_energy_and_motion": "Ni 78%, Ga 22%"}, {"frequency_cm-1": 131, "symmetry": "A1g", "allowed_in": "Raman", "gruneisen_parameter": 1.3, "slope_cm-1_per_GPa": 1.2, "kinetic_energy_and_motion": "Ga 88%"}, {"frequency_cm-1": 132, "symmetry": "E1u", "allowed_in": "infrared", "gruneisen_parameter": 2.0, "slope_cm-1_per_GPa": 1.9, "kinetic_energy_and_motion": "Ni 42%, Ga 31%, Y 27%"}, {"frequency_cm-1": 141, "symmetry": "E1u", "allowed_in": "infrared", "gruneisen_parameter": 1.7, "slope_cm-1_per_GPa": 1.8, "kinetic_energy_and_motion": "Ga 59%, Y 35%"}, {"frequency_cm-1": 141, "symmetry": "A2g", "allowed_in": "neither Raman nor infrared", "gruneisen_parameter": 1.5, "slope_cm-1_per_GPa": 1.6, "kinetic_energy_and_motion": "Ga 79%, Ni 21%"}, {"frequency_cm-1": 149, "symmetry": "B2u", "allowed_in": "neither Raman nor infrared", "gruneisen_parameter": 0.8, "slope_cm-1_per_GPa": 0.9, "kinetic_energy_and_motion": "Ni 98%"}, {"frequency_cm-1": 149, "symmetry": "E2g", "allowed_in": "Raman", "gruneisen_parameter": 1.2, "slope_cm-1_per_GPa": 1.4, "kinetic_energy_and_motion": "Ni 73%, Ga 24%"}, {"frequency_cm-1": 151, "symmetry": "A2u", "allowed_in": "infrared", "gruneisen_parameter": 1.9, "slope_cm-1_per_GPa": 2.1, "kinetic_energy_and_motion": "Ni 94%"}, {"frequency_cm-1": 165, "symmetry": "E2u", "allowed_in": "neither Raman nor infrared", "gruneisen_parameter": 2.2, "slope_cm-1_per_GPa": 2.6, "kinetic_energy_and_motion": "Ni 81%, Ga 19%"}, {"frequency_cm-1": 171, "symmetry": "E2g", "allowed_in": "Raman", "gruneisen_parameter": 2.01, "slope_cm-1_per_GPa": 2.5, "kinetic_energy_and_motion": "Y 47%, Ga 33%, Ni 20%"}, {"frequency_cm-1": 171, "symmetry": "A1g", "allowed_in": "Raman", "gruneisen_parameter": 1.81, "slope_cm-1_per_GPa": 2.2, "kinetic_energy_and_motion": "Ni 88%"}, {"frequency_cm-1": 175, "symmetry": "B1u", "allowed_in": "neither Raman nor infrared", "gruneisen_parameter": 1.92, "slope_cm-1_per_GPa": 2.4, "kinetic_energy_and_motion": "Ni 84%, Ga 16%"}, {"frequency_cm-1": 176, "symmetry": "E1u", "allowed_in": "infrared", "gruneisen_parameter": 1.84, "slope_cm-1_per_GPa": 2.4, "kinetic_energy_and_motion": "Ni 49%, Y 48%"}, {"frequency_cm-1": 179, "symmetry": "B2u", "allowed_in": "neither Raman nor infrared", "gruneisen_parameter": 2.12, "slope_cm-1_per_GPa": 2.8, "kinetic_energy_and_motion": "Ni 97%"}, {"frequency_cm-1": 196, "symmetry": "B1g", "allowed_in": "neither Raman nor infrared", "gruneisen_parameter": 2.17, "slope_cm-1_per_GPa": 3.1, "kinetic_energy_and_motion": "Ni 100%"}, {"frequency_cm-1": 199, "symmetry": "E1u", "allowed_in": "infrared", "gruneisen_parameter": 1.77, "slope_cm-1_per_GPa": 2.5, "kinetic_energy_and_motion": "Ga 39%, Ni 31%, Y 31%"}, {"frequency_cm-1": 204, "symmetry": "E2g", "allowed_in": "Raman", "gruneisen_parameter": 1.86, "slope_cm-1_per_GPa": 2.7, "kinetic_energy_and_motion": "Ga 54%, Ni 30%, Y 16%"}, {"frequency_cm-1": 213, "symmetry": "B2u", "allowed_in": "neither Raman nor infrared", "gruneisen_parameter": 1.83, "slope_cm-1_per_GPa": 2.8, "kinetic_energy_and_motion": "Ga 95%"}, {"frequency_cm-1": 217, "symmetry": "B2g", "allowed_in": "neither Raman nor infrared", "gruneisen_parameter": 1.8, "slope_cm-1_per_GPa": 2.8, "kinetic_energy_and_motion": "Ga 100%"}, {"frequency_cm-1": 233, "symmetry": "E1u", "allowed_in": "infrared", "gruneisen_parameter": 2.18, "slope_cm-1_per_GPa": 3.7, "kinetic_energy_and_motion": "Ni 73%, Ga 20%"}, {"frequency_cm-1": 242, "symmetry": "A2g", "allowed_in": "neither Raman nor infrared", "gruneisen_parameter": 1.98, "slope_cm-1_per_GPa": 3.5, "kinetic_energy_and_motion": "Ni 79%, Ga 21%"}, {"frequency_cm-1": 243, "symmetry": "E2g", "allowed_in": "Raman", "gruneisen_parameter": 2.02, "slope_cm-1_per_GPa": 3.5, "kinetic_energy_and_motion": "Ni 73%, Ga 25%"}, {"frequency_cm-1": 253, "symmetry": "E2u", "allowed_in": "neither Raman nor infrared", "gruneisen_parameter": 1.96, "slope_cm-1_per_GPa": 3.6, "kinetic_energy_and_motion": "Ga 59%, Ni 41%"}, {"frequency_cm-1": 274, "symmetry": "E1u", "allowed_in": "infrared", "gruneisen_parameter": 2.24, "slope_cm-1_per_GPa": 4.5, "kinetic_energy_and_motion": "Ni 92%"}, {"frequency_cm-1": 278, "symmetry": "E1g", "allowed_in": "Raman", "gruneisen_parameter": 1.93, "slope_cm-1_per_GPa": 3.9, "kinetic_energy_and_motion": "Ga 52%, Ni 48%"}, {"frequency_cm-1": 291, "symmetry": "A2u", "allowed_in": "infrared", "gruneisen_parameter": 1.93, "slope_cm-1_per_GPa": 4.1, "kinetic_energy_and_motion": "Ga 51%, Ni 49%"}, {"frequency_cm-1": 291, "symmetry": "B1u", "allowed_in": "neither Raman nor infrared", "gruneisen_parameter": 2.38, "slope_cm-1_per_GPa": 5.0, "kinetic_energy_and_motion": "Ni 100%"}], "bulk_modulus_GPa": 138, "percent_change_of_axes_for_1_percent_of_volume": {"a": 0.38, "c": 0.24}}, "ground_state": {"method": "r²SCAN", "program": "dft", "energy_above_hull_meV_per_atom": 14, "magnetic_order": "none"}, "notes_on_the_results": {"notes": ["If it's really a metal, free electrons largely hide the infrared lines.", "A separate calculation of its harmonic spectrum, by frozen waves, found no imaginary mode at its own wavevectors.", "The remaining notes are on the crystal's structure and ground state.", "The crystal lies 14 meV per atom above another structure of this formula, one built by analogy with a form of TbNi₃Ga₂, in space group P-62m."]}, "run_times": {"this_property": ["r²SCAN relaxation in a fixed cell, 5 runs (18 atoms, 468 k-points): from 14 s (1 step) to 26 s (4 steps) on 16 vCPUs (AMD EPYC), summing to 1.8 min.", "r²SCAN DFPT Γ-point phonons with their ground state, 3 runs (18 atoms, 468 k-points): 88 to 98 min each on 16 vCPUs (AMD EPYC), summing to 4.7 h.", "Together these used 76 vCPU-hours."]}}